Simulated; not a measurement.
{"formula": "CoNiSi", "space_group": "Pnma", "property": "altermagnetism and spin splitting", "method": {"name": "r²SCAN", "program": "dft", "known_error": "Its classing of a given order agreed with a second analysis for all 137 antiferromagnets in our tests, so it is as sure as the calculated order and structure."}, "notes": ["The remaining notes are on the crystal's structure and ground state.", "r²SCAN puts the magnetic metals Cr, Fe and Co too low in energy beside many of their compounds, so one that has been made can seem unstable, most of all where that element is among its competing phases.", "r²SCAN can give a metal moments that are too large, or that the real one lacks, and can choose the wrong order."], "caution": "The crystal's structure or ground state is in some doubt; see the notes after the results.", "structure": {"cell": {"a": 4.907, "b": 3.7, "c": 7.031}, "sites": [["Co", "4c", 0.0405, 0.25, 0.2119], ["Ni", "4c", 0.1728, 0.25, 0.5611], ["Si", "4c", 0.2077, 0.25, 0.8875]], "relaxed_in": "r²SCAN", "starting_structure": "a calculated one from the Materials Project"}, "values": {"is_altermagnet": false, "largest_spin_moment_within_a_sphere_μB": 1.2, "best_other_order_less_best_altermagnet_meV_per_magnetic_atom": -91}, "ground_state": {"method": "r²SCAN", "program": "dft", "energy_above_hull_meV_per_atom": 6, "magnetic_order": "antiferromagnetic", "kind_of_order_is_decided_in_this_method": false}, "notes_on_the_results": {"notes": ["In the calculated order, spins are parallel out to 2.51 Å, and opposed in half of the Co–Co pairs at 3.53 Å and in all at 3.70 Å. The real crystal's pattern can be another.", "It isn't an altermagnet, since a translation takes one spin's atoms to the other's, which makes the two spins' bands the same at every k-point. Of the orders that were searched, the best altermagnet lies 91 meV per Co higher. That compares the best order of each sort on the structure and k-points of the search's rougher runs, and so leaves out what each gains by relaxing.", "The remaining notes are on the crystal's structure and ground state.", "The magnetic order is undecided, since the lowest states are too close to rank with confidence."]}}